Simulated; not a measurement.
{"step": "CH3NC(CH3)NCH2* → CH3NC(CH3)NCH* + H*", "face": "Ru(10-11)", "about": "Part of a network of reactions for the thermal atomic layer deposition of Ru on itself. The slab was cut from the crystal at rev-vdW-DF2's lattice (a = 2.711, c = 4.276 Å), and is 6.5 Å thick, with its lowest 50% of atoms held. In rev-vdW-DF2 its surface energy is 10% above that of the lowest face that was tried, (0001). In rev-vdW-DF2's tests of this slab with Cl, CO and an adatom, a finer k-mesh than the energies' moved an energy of adsorption by up to 0.02 eV (1.0%), a wider cell (where the site was the same) by 0.008 eV (0.4%), and more held layers by 0.09 eV (4.8%), where the percentages are of those energies' mean size.", "method": "Plane-wave PAW DFT in our DFT code. rev-vdW-DF2 made the structures and vibrations, from starts that learned potentials proposed, and r²SCAN+rVV10, optB88-vdW and RPBE are single points on those structures. optB88-vdW is close kin to rev-vdW-DF2, so their agreement shows little, and RPBE has no dispersion, so it binds large fragments too weakly. A star marks what is adsorbed. Each fragment is alone in its cell on a clean face, where a film that grows is crowded and rough. Energies are electronic, with no zero-point energy unless they say so. The slab is Ru56, with its lowest 28 atoms held, in a cell of 0.93 nm² by 25 Å, with a dipole correction. Its k-mesh is 2×2 shifted for structures and 3×3 for energies, which are extrapolated from a Gaussian smearing of 0.2 eV. Each energy had a search for lower electronic states. rev-vdW-DF2's also tested for a magnet, and the other methods have spin only where it found one. Wavenumbers are with the slab held still, so by the reduced mass the stretch of a bond to one of its atoms is too low, by up to about half where that atom is much the lighter. Reactants and products are each at their lowest found, and apart, from runs that aren't among those timed here. Free molecules and solids were relaxed in rev-vdW-DF2 too, in cells and meshes of their own, and each method has one cutoff for them and the slab. Atoms count as bonded within 1.22 times the sum of their covalent radii plus 0.1 Å, and hollows of different stacking aren't told apart.", "search": "The learned potential PET-MAD began 18 scans and 40 guesses with the bonds half made, and refined the lowest, which it also tried at 24 other places. Another learned potential climbed from 32 copies of the lowest tops. DFT tried 2 of the lowest paths, and a lower one may exist. Moves between sites and conformers are taken to be faster than the step. One calculator jumped between all these structures, which is the likely cause of any warning on its trajectory's energy.", "known_errors": ["Against 15 barriers of small molecules on Ru, Rh, Ir and NiAl, derived from measurements (three are those of functionals that match molecular beams, one of them RPBE), the mean absolute error was 0.41 eV (46% of the mean size) in rev-vdW-DF2, 0.50 (55%) in r²SCAN+rVV10, 0.35 (39%) in optB88-vdW and 0.16 (18%) in RPBE. On average rev-vdW-DF2 put the 7 from the gas 0.56 eV (77%) too low, the 5 splittings on the surface 0.29 eV (31%) too low and the 3 recombinations 0.28 eV (22%) too high. In rev-vdW-DF2, 29 differences between them of over 0.2 eV (0.87 on average) were 58% off, and 86% had the right sign. So rev-vdW-DF2 missed our pass mark (0.2 eV and 25%, with differences under 50% off and 85% right in sign). RPBE met it. Trends between faces are barely tested. No measured case had a halogen, a precursor or a large ligand, or was on Mo or a silicide.", "A random 162 steps were searched again on PET-MAD alone, about three times as hard and from another seed. In rev-vdW-DF2 its top was over 0.1 eV lower (about 14% of a typical barrier) in 24, and that much higher in 11. Only 10 of the lower ones were converged saddles that lead to the products, and those were at most 0.5 eV lower.", "As a test of the program alone, VASP made r²SCAN+rVV10 single points on the same structures for 1099 steps of smaller fragments without spin. Its barriers differed from our DFT code's by a mean 0.004 eV (0.6% of their mean size), and by at most 0.03."], "outcome": "The top is a saddle that was converged on DFT's forces, with a negative curvature along its mode. DFT relaxations from its two sides gave the structures before and after it. Those could stop at 0.05 eV/Å, so either may be a shelf and no true minimum.", "top_above_the_reactants_eV": {"rev-vdW-DF2": 0.24, "r²SCAN+rVV10": 0.26, "optB88-vdW": 0.27, "RPBE": 0.25, "range": "0.03 eV, 12% of their mean size (0.03 eV without RPBE)"}, "top_above_the_free_molecule_eV": {"rev-vdW-DF2": -3.55, "r²SCAN+rVV10": -3.91, "optB88-vdW": -3.41, "RPBE": -1.85, "range": "2.06 eV, 65% of their mean size (0.50 eV without RPBE)", "signs": "agree"}, "reaction_energy_eV": {"rev-vdW-DF2": -0.56, "r²SCAN+rVV10": -0.62, "optB88-vdW": -0.52, "RPBE": -0.54, "range": "0.10 eV, 18% of their mean size (0.10 eV without RPBE)", "signs": "agree"}, "rates": {"about": "By transition-state theory, at kT/h over the highest in free energy of the top and the two sides, with no tunnelling, diffusion or count of equivalent paths. Where two fragments meet, a constant is per site, and is to be multiplied by both coverages. The adsorbate's atoms vibrate harmonically on a rigid slab, with imaginary modes and those under 50 cm⁻¹ raised to that, which understates the entropy of what is loosely bound.", "°C": [200, 300, 400], "forward": {"rev-vdW-DF2_zero_point_change_to_the_top_eV": -0.1, "rev-vdW-DF2_prefactor_over_the_top_at_300_°C_per_s": "5.4e+12", "log10_rate_constant_per_s": {"rev-vdW-DF2": [11.1, 11.4, 11.7], "r²SCAN+rVV10": [11.0, 11.3, 11.6], "optB88-vdW": [10.8, 11.2, 11.5], "RPBE": [11.1, 11.4, 11.6], "range": [0.3, 0.2, 0.2], "range_without_RPBE": [0.3, 0.2, 0.2]}}, "backward": {"rev-vdW-DF2_zero_point_change_to_the_top_eV": -0.01, "rev-vdW-DF2_prefactor_over_the_top_at_300_°C_per_s": "1.3e+13", "log10_rate_constant_per_s": {"rev-vdW-DF2": [4.5, 6.1, 7.1], "r²SCAN+rVV10": [3.8, 5.5, 6.6], "optB88-vdW": [4.7, 6.2, 7.3], "RPBE": [4.8, 6.3, 7.3], "range": [1.0, 0.8, 0.7], "range_without_RPBE": [0.9, 0.7, 0.7]}}, "from_the_gas": {"about": "Of an ideal gas that is trapped at every collision, and then either leaves or takes this step, on 15 sites a nm².", "collisions_per_site_and_s_at_10_Pa": [8800.0, 8000.0, 7400.0], "log10_chance_per_collision": {"rev-vdW-DF2": [0.0, 0.0, 0.0], "r²SCAN+rVV10": [0.0, 0.0, 0.0], "optB88-vdW": [0.0, 0.0, 0.0], "RPBE": [0.0, 0.0, 0.0], "range": [0.0, 0.0, 0.0], "range_without_RPBE": [0.0, 0.0, 0.0]}}}, "in_rev-vdW-DF2": {"apart": {"CH3NC(CH3)NCH2*": "C to 2 Ru; N to 2 Ru; N to 1 Ru", "CH3NC(CH3)NCH*": "C to 2 Ru; N to 2 Ru; N to 1 Ru", "H*": "H to 3 Ru"}, "along_the_path": {"before": {"eV_against_the_top_on_the_structures_mesh": -0.25, "parting_C1–H2_Å": 1.14, "bonded": "C to 2 Ru; N to 2 Ru; N to 1 Ru"}, "top": {"eV_against_the_top_on_the_structures_mesh": 0.0, "parting_C1–H2_Å": 1.56, "bonded": "C to 2 Ru; H to 1 Ru; N to 2 Ru; N to 1 Ru"}, "after": {"eV_against_the_top_on_the_structures_mesh": -0.79, "parting_C1–H2_Å": 3.3, "bonded": "C to 2 Ru; H to 3 Ru; N to 2 Ru; N to 1 Ru"}}, "at_the_top": {"bonds_to_the_slab_Å": {"C1–Ru(s)": [2.12, 2.15], "H2–Ru(s)": [1.68], "N4–Ru(s)": [2.15, 2.17], "N10–Ru(s)": [2.07]}, "own_bonds_Å": {"C1–N4": 1.43, "N4–C5": 1.38, "C5–C6": 1.5, "C5–N10": 1.32, "N10–C11": 1.46}, "bader_charge_e": -0.67, "bader_charges_e": {"C1": 0.08, "N4": -1.1, "C5": 0.98, "C6": 0.02, "N10": -1.1, "C11": 0.33}, "work_function_eV": {"clean": 5.2, "with_it": 3.74}, "d_band_centre_of_the_bonded_atoms_when_clean_eV": -1.38, "largest_move_of_a_slab_atom_Å": 0.11, "wavenumbers_cm-1": "841i 30 83 128 131 150 227 229 280 319 356 366 467 515 549 587 638 802 899 946 1000 1025 1074 1122 1145 1192 1291 1351 1379 1409 1422 1437 1447 1512 1768 2911 2931 2938 2976 2996 3024 3062", "structure_Å": "C1 0.00 0.00 1.48; H2 -0.63 1.40 1.77; H3 -0.37 -0.35 2.46; N4 1.42 0.07 1.37; C5 2.31 0.07 2.43; C6 1.79 0.11 3.83; H7 0.99 0.86 3.90; H8 2.57 0.36 4.55; H9 1.36 -0.87 4.10; N10 3.59 0.04 2.10; C11 4.63 0.02 3.13; H12 4.43 -0.75 3.89; H13 5.59 -0.19 2.65; H14 4.70 1.01 3.62; Ru(s) -0.83 -1.35 0.07; Ru(s) -0.81 1.42 0.09; Ru(s) 1.82 -1.31 -0.26; Ru(s) 1.83 1.38 -0.28; Ru(s) 4.10 0.04 0.09"}}, "notes": ["No barrier was sought between the gas and its adsorbed state."], "run_times": ["a search for a fragment's poses with the learned potential PET-MAD (70 atoms): 662 s on 16 vCPUs (Intel Xeon).", "a search for a step's saddles with the learned potential PET-MAD (70 atoms): 642 s on 16 vCPUs (Intel Xeon).", "rev-vdW-DF2 search for a saddle and its ends in our DFT code, with the learned potential PET-MAD choosing the steps (70 atoms): 354 s on 16 vCPUs (AMD EPYC).", "rev-vdW-DF2 relaxation of a slab in our DFT code (56 atoms): 27 s on 16 vCPUs (AMD EPYC).", "rev-vdW-DF2 single point on a slab in our DFT code, with a search for lower electronic states, 3 runs (56 to 70 atoms): 19 to 386 s each on 16 vCPUs (AMD EPYC).", "r²SCAN+rVV10 single point on a slab in our DFT code, with a search for lower electronic states, 2 runs (56 to 70 atoms): 107 to 151 s each on 16 vCPUs (AMD EPYC).", "optB88-vdW single point on a slab in our DFT code, with a search for lower electronic states, 2 runs (56 to 70 atoms): 42 to 68 s each on 16 vCPUs (AMD EPYC, Intel Xeon).", "RPBE single point on a slab in our DFT code, with a search for lower electronic states, 2 runs (56 to 70 atoms): 29 to 59 s each on 16 vCPUs (AMD EPYC).", "searches for saddles and their ends with a learned potential, and not DFT (70 atoms): 14 s on one shared H100.", "rev-vdW-DF2 force constants of an adsorbate by finite differences in our DFT code, 3 runs (70 atoms): 357 to 720 s each on 16 vCPUs (AMD EPYC, Intel Xeon)."]}